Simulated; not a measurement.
{"formula": "MgSiAsP", "space_group": "I2_12_12_1", "property": "shifts of the vibrations at Γ with pressure", "method": {"name": "harmonic modes at Γ, from force constants by perturbation theory in r²SCAN, in cells with 2% less and more volume, with the shape and atoms relaxed", "program": "The DFT code, with our own scripts for the modes and their slopes", "known_error": "In our tests on 14 insulators without moments, half of 62 measured slopes, all under 10 cm⁻¹ per GPa, were met within 0.4, and nine in ten within 1.1."}, "notes": ["A Grüneisen parameter is −d ln ν/d ln V, and a slope is that times the frequency over the bulk modulus, both at zero pressure and 0 K.", "In our tests, two codes' Grüneisen parameters differed by up to 0.15 for lines above 170 cm⁻¹, and mostly by up to 0.4 for those from 90 to 150, and none under 90 was compared. For a line near 90 cm⁻¹ that pressure softens fast, they were −5.9 and −4.4.", "Polar modes are taken at their transverse frequencies.", "The remaining notes are on the crystal's structure and ground state.", "The gap in r²SCAN is typically 20 to 30% too narrow, by our tests."], "structure": {"cell": {"a": 5.78, "b": 5.853, "c": 10.44}, "sites": [["Mg", "4c", 0, 0.25, 0.1172], ["Si", "4c", 0, 0.25, 0.621], ["As", "4a", 0.2838, 0, 0.25], ["P", "4b", 0.25, 0.5452, 0]], "relaxed_in": "r²SCAN", "starting_structure": "a calculated one, made by putting other elements into a structure from the Materials Project or the Crystallography Open Database and relaxing it with the learned potential PET-OMat"}, "values": {"highest_mode_slope_cm-1_per_GPa": 9.2, "highest_mode_gruneisen_parameter": 1.42, "least_gruneisen_parameter_of_modes_from_50_cm-1": -1.4, "modes": [{"frequency_cm-1": 104, "symmetry": "B2", "allowed_in": "Raman and infrared", "gruneisen_parameter": -1.1, "slope_cm-1_per_GPa": -1.5, "kinetic_energy_and_motion": "As 57%, Mg 21%, P 16%"}, {"frequency_cm-1": 111, "symmetry": "B3", "allowed_in": "Raman and infrared", "gruneisen_parameter": -1.4, "slope_cm-1_per_GPa": -2.1, "kinetic_energy_and_motion": "P 40%, Mg 33%, As 22%"}, {"frequency_cm-1": 139, "symmetry": "B1", "allowed_in": "Raman and infrared", "gruneisen_parameter": -0.2, "slope_cm-1_per_GPa": -0.5, "kinetic_energy_and_motion": "As 52%, Mg 25%, Si 17%"}, {"frequency_cm-1": 149, "symmetry": "A", "allowed_in": "Raman", "gruneisen_parameter": -0.1, "slope_cm-1_per_GPa": -0.2, "kinetic_energy_and_motion": "As 51%, Mg 38%"}, {"frequency_cm-1": 155, "symmetry": "B2", "allowed_in": "Raman and infrared", "gruneisen_parameter": -0.1, "slope_cm-1_per_GPa": -0.3, "kinetic_energy_and_motion": "As 53%, Si 18%, Mg 16%"}, {"frequency_cm-1": 196, "symmetry": "B3", "allowed_in": "Raman and infrared", "gruneisen_parameter": -0.21, "slope_cm-1_per_GPa": -0.6, "kinetic_energy_and_motion": "P 48%, Si 36%"}, {"frequency_cm-1": 218, "symmetry": "B1", "allowed_in": "Raman and infrared", "gruneisen_parameter": 0.8, "slope_cm-1_per_GPa": 2.5, "kinetic_energy_and_motion": "As 44%, P 32%, Mg 23%"}, {"frequency_cm-1": 245, "symmetry": "A", "allowed_in": "Raman", "gruneisen_parameter": 1.09, "slope_cm-1_per_GPa": 3.8, "kinetic_energy_and_motion": "As 45%, Mg 33%, P 20%"}, {"frequency_cm-1": 280, "symmetry": "B1", "allowed_in": "Raman and infrared", "gruneisen_parameter": 1.22, "slope_cm-1_per_GPa": 4.8, "kinetic_energy_and_motion": "As 46%, P 33%"}, {"frequency_cm-1": 289, "symmetry": "B3", "allowed_in": "Raman and infrared", "gruneisen_parameter": 1.31, "slope_cm-1_per_GPa": 5.3, "kinetic_energy_and_motion": "Mg 81%"}, {"frequency_cm-1": 297, "symmetry": "B2", "allowed_in": "Raman and infrared", "gruneisen_parameter": 1.51, "slope_cm-1_per_GPa": 6.3, "kinetic_energy_and_motion": "Mg 80%, As 19%"}, {"frequency_cm-1": 307, "symmetry": "B2", "allowed_in": "Raman and infrared", "gruneisen_parameter": 1.68, "slope_cm-1_per_GPa": 7.2, "kinetic_energy_and_motion": "Mg 66%, Si 18%"}, {"frequency_cm-1": 311, "symmetry": "B1", "allowed_in": "Raman and infrared", "gruneisen_parameter": 1.02, "slope_cm-1_per_GPa": 4.5, "kinetic_energy_and_motion": "P 57%, Mg 29%"}, {"frequency_cm-1": 321, "symmetry": "B3", "allowed_in": "Raman and infrared", "gruneisen_parameter": 1.86, "slope_cm-1_per_GPa": 8.4, "kinetic_energy_and_motion": "Mg 58%, P 41%"}, {"frequency_cm-1": 348, "symmetry": "A", "allowed_in": "Raman", "gruneisen_parameter": 0.93, "slope_cm-1_per_GPa": 4.5, "kinetic_energy_and_motion": "P 54%, Mg 29%, Si 16%"}, {"frequency_cm-1": 391, "symmetry": "B2", "allowed_in": "Raman and infrared", "gruneisen_parameter": 1.41, "slope_cm-1_per_GPa": 7.8, "kinetic_energy_and_motion": "Si 78%, As 21%; stretches Si–As"}, {"frequency_cm-1": 396, "symmetry": "B3", "allowed_in": "Raman and infrared", "gruneisen_parameter": 1.16, "slope_cm-1_per_GPa": 6.5, "kinetic_energy_and_motion": "Si 84%; stretches Si–As"}, {"frequency_cm-1": 416, "symmetry": "A", "allowed_in": "Raman", "gruneisen_parameter": 1.16, "slope_cm-1_per_GPa": 6.8, "kinetic_energy_and_motion": "Si 75%, P 23%; stretches Si–P and Si–As"}, {"frequency_cm-1": 434, "symmetry": "B1", "allowed_in": "Raman and infrared", "gruneisen_parameter": 1.34, "slope_cm-1_per_GPa": 8.2, "kinetic_energy_and_motion": "P 53%, Si 43%; stretches Si–P"}, {"frequency_cm-1": 453, "symmetry": "B2", "allowed_in": "Raman and infrared", "gruneisen_parameter": 1.21, "slope_cm-1_per_GPa": 7.7, "kinetic_energy_and_motion": "Si 61%, P 37%; stretches Si–P"}, {"frequency_cm-1": 463, "symmetry": "B3", "allowed_in": "Raman and infrared", "gruneisen_parameter": 1.42, "slope_cm-1_per_GPa": 9.2, "kinetic_energy_and_motion": "Si 52%, P 48%; stretches Si–P"}], "bulk_modulus_GPa": 71, "percent_change_of_axes_for_1_percent_of_volume": {"a": 0.25, "b": 0.25, "c": 0.5}}, "ground_state": {"method": "r²SCAN", "program": "dft", "energy_above_hull_meV_per_atom": 5, "magnetic_order": "none"}, "notes_on_the_results": {"notes": ["A separate calculation of its harmonic spectrum, by frozen waves, found no imaginary mode at its own wavevectors."]}, "run_times": {"this_property": ["r²SCAN relaxation in a fixed cell, 6 runs (8 atoms, 245 k-points): from 8 s (1 step) to 14 s (5 steps) on 16 vCPUs (AMD EPYC), summing to 64 s.", "r²SCAN DFPT Γ-point phonons with their ground state, 3 runs (8 atoms, 96 k-points): 10 to 18 s each on 16 vCPUs, summing to 41 s.", "Together these used 28 vCPU-minutes."]}}